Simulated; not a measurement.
{"formula": "BaPd2As2", "space_group": "I4/mmm", "property": "sound speeds, the Debye temperature, and rough estimates of the thermal conductivity", "method": {"name": "Christoffel's equation for sound, starting from the crystal as relaxed in PBEsol", "program": "dft", "run_in": "PBEsol", "by_quantity": ["Debye temperature, longitudinal speed of sound, transverse speed of sound: PBEsol, from the elastic constants"], "in_general": "The elastic constants, from strained cells in the ground state's own method, give the speeds and the Debye temperature. Cahill's model gives the conductivity of a glass, and Slack's formula a rough one for the crystal, with no scattering calculated and the anharmonicity guessed from Poisson's ratio. In our test on 51 measured crystals, with r²SCAN's elastic constants, Slack's was typically off by a factor of 2.6, either way. The ground state's own program gives the stresses. Our own scripts fit the elastic constants to them, and apply the published formulas."}, "caution": "Some of these results are doubtful; see the notes after them.", "structure": {"cell": {"a": 4.447, "c": 10.389}, "sites": [["Ba", "2a", 0, 0, 0], ["Pd", "4d", 0, 0.5, 0.25], ["As", "4e", 0, 0, 0.3704]], "relaxed_in": "PBEsol", "starting_structure": "a calculated one from the Materials Project"}, "values": {"longitudinal_sound_speed_of_a_polycrystal_in_km/s": 3.99, "shear_sound_speed_of_a_polycrystal_in_km/s": 2.13, "Debye_mean_of_the_sound_speeds_in_km/s": 2.37, "highest_sound_speed_in_any_direction_in_km/s": 4.31, "lowest_sound_speed_in_any_direction_in_km/s": 1.78, "acoustic_impedance_of_a_polycrystal_in_MRayl": 32.3, "Debye_temperature_from_the_elastic_constants_in_K": 257, "least_lattice_thermal_conductivity_at_300_K_by_Cahill's_model_in_W/(m_K)": 0.58, "lattice_thermal_conductivity_at_300_K_by_Slack's_formula_in_W/(m_K)": null}, "notes_on_the_results": {"notes": ["Sound, from the elastic constants by the DFT code's PBEsol: in a polycrystal 3.99 km/s lengthwise and 2.13 in shear, from a bulk modulus of 79.7 GPa, a shear modulus of 36.8 GPa and a density of 8.08 g/cm³. Its acoustic impedance is 32.3 MRayl.", "The three waves' speeds in km/s are 4.31, 2.28 and 1.86 along a; 3.54, 2.28 and 2.28 along c. Over all directions they range from 1.78 to 4.31.", "Debye temperature: 257 K, from a mean speed of 2.37 km/s, which is over the single crystal's directions and weights the slowest waves most.", "Cahill's model gives 0.58 W/(m K) at 300 K for the conductivity that its lattice would have as a glass, which is roughly the least that it could have.", "In PBEsol it is a metal, whose electrons carry and scatter heat, so Slack's estimate is left out.", "A strain moves atoms by up to 0.14 Å, so a constant may depend on the strain's size."]}, "run_times": {"this_calculation": ["PBEsol relaxation in a fixed cell for the elastic constants, 11 runs (5 atoms, 15×15×15 k-mesh): from 11 s (3 steps) to 1.9 min (9 steps) on 16 vCPUs, summing to 9.9 min.", "PBEsol single point for the elastic constants (5 atoms, 15×15×15 k-mesh): 23 s on 4 vCPUs (Intel Xeon).", "Together these used 2.7 vCPU-hours."]}}